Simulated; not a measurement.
{"formula": "HoNiAl2", "space_group": "Cmcm", "property": "surface energy and work function", "of": {"face": "(1 0 0)", "termination": "HoNiAl2, with HoNiAl2 at 2.01 Å beneath it as cut"}, "method": {"name": "r²SCAN on a slab", "program": "our DFT code", "known_error": "In our r²SCAN tests, work functions were 0.2 eV too low on average and up to 0.7 (37 faces of 16 crystals), and five elements' mean surface energies within 21% of measurement; compounds' are untested."}, "notes": ["The slab has no spin, so any moment that Ni would take up at the face is left out.", "The surface stress is rough: in our test on one face of a metal, it went from 0.8 to 1.9 N/m with the mesh and the thickness.", "The cut breaks 23.1 Ho–Al (3.06 to 3.28 Å), 11.6 Ni–Al (2.48 Å), 5.8 Al–Al (2.83 Å) and 5.8 Ho–Ni (3.03 Å) bonds per nm², for the two new faces together.", "The slab is bare and stoichiometric. A learned potential (PET-OMat) chose its cut and starting positions, from which r²SCAN relaxed it. A reconstruction may have been missed, and no other thickness was tried.", "The remaining notes are on the crystal's structure and ground state.", "Ho is calculated as trivalent, with its 4f electrons held in the core, so their moment and levels are left out. Its PAW file is pslibrary's, regenerated with an added f projector that was set by agreement with VASP."], "structure": {"cell": {"a": 4.022, "b": 10.138, "c": 6.823}, "sites": [["Ho", "4c", 0, 0.0605, 0.25], ["Ni", "4c", 0, 0.7844, 0.25], ["Al", "8f", 0, 0.3413, 0.0549]], "relaxed_in": "r²SCAN", "starting_structure": "a calculated one from the Materials Project", "slab": {"atoms": 48, "thickness_A": 12.1, "surface_cell": {"a": 6.82, "b": 10.14, "gamma": 90.0}}}, "values": {"surface_energy_J_per_m2": 1.82, "work_function_eV": 4.21, "tensile_surface_stress_averaged_over_directions_N_per_m": 2.1, "outer_atoms_move_out_from_slab_middle_A": {"Ho": -0.05, "Ni": -0.07, "Al": 0.02}}, "ground_state": {"method": "r²SCAN", "program": "our DFT code", "energy_above_hull_meV_per_atom": 0, "magnetic_order_without_4f_moments": "none"}, "run_times": {"this_property": ["The learned potential PET-OMat, first guess at the structure, which DFT may not use (8 atoms): 6 s on 4 vCPUs (AMD EPYC).", "The learned potential PET-OMat, screening and relaxations of candidate slabs, 3 runs (at most 112 atoms): from 30 s (1 face) to 2.2 min (14 faces) on 16 vCPUs, summing to 3.3 min.", "Our DFT code, r²SCAN relaxation in a fixed cell, 3 runs (cell with vacuum): from 16 s (16 atoms, 81 k-points, 4 steps) to 68 s (48 atoms, 24 k-points, 6 steps) on 16 vCPUs (AMD EPYC), summing to 1.9 min.", "Our DFT code, r²SCAN single point, 6 runs: from 17 s (8 atoms, 1,960 k-points) to 49 s (48 atoms, 48 k-points, cell with vacuum) on 16 vCPUs (AMD EPYC), summing to 3.4 min.", "Together these used 2.3 vCPU-hours.", "These runs were for 3 cuts of its faces together."]}}